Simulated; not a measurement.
{"material": "amorphous La₀.₉Al₀.₁O₁.₅ on GaN", "family": "amorphous insulators on GaN and silicon carbide", "design": {"channel": "GaN", "host": "La", "guest": "Al", "share": 0.1, "nitrogen": 0}, "what": "one periodic stack of amorphous La₀.₉Al₀.₁O₁.₅ and GaN(0001), with two interfaces", "formula": "Al4Ga120La36H18N120O69", "method": "Quenched from the melt with the learned potential PET-MAD, and partly relaxed in r²SCAN with the channel's inner planes held. The barriers use this stack's line-up, HSE06 edges for the channel, and dielectric-dependent PBE0 edges for the vibrating glass. The channel is two mirrored halves, whose backs are capped with hydrogen and face each other across a gap.", "check_against_measurements": {"summary": "Barriers for holes were compared with 18 photoemission values from three groups, mostly of simple oxides on GaN. A change of insulator within one group's values was 0.63 eV off, against 1.03 eV for predicting no change, but among the metal oxides alone it was hardly better than predicting no change. Barriers for electrons failed the same check (1.6 eV off, no better than no change), and oxynitrides, the interface's own dipole and the other properties are unchecked.", "properties": {"barrier for holes": {"bar": "missed, with an error in a change of 0.63 eV, where 0.5 was allowed and predicting no change gives 1.03", "least_change_taken_as_resolved": "0.65 eV"}}, "failed": {"barrier for electrons": "an error in a change of 1.63 eV, against a bar of 0.50 and 1.60 for predicting no change"}}, "known_limit": "Against 12 measured cases on GaN and SiC, ten of this method's conduction edges were within about 0.8 eV, as often high as low. MgO's was about 3 eV too low, and that of an oxide of Al and Ti 1.5 eV too high. So a change in the barrier for electrons between insulators was no better than predicting none.", "caveats": ["By our own rule, a cell is partly crystallised if its cations' strongest Bragg peak is over half a perfect crystal's. Glassy ones have 0.15 to 0.4 of it, and some lie between.", "The hybrid's gaps of these glasses can miss those of real films by about 2 eV either way. Silica's is 9.9 eV against a measured 8.9 (Afanas'ev and Stesmans, 2000), and MgO's barriers on GaN are 2.3 eV for holes and 0.1 for electrons, against a measured 1.2 and 2.8 (Supardan and colleagues, 2019)."], "against_photoemission": "This very pair wasn't compared. In the check's La₂O₃ on GaN, the barrier for holes is 0.97 eV below one group's measured value. This design may miss by another amount.", "quench_ps": 13.8, "partly_crystallised": false, "strongest_bragg_peak_of_the_cations": 0.417, "barriers_ev": {"electrons": 2.107, "holes": 0.018}, "r2scan_gap_at_one_k_point_ev": 1.909, "largest_force_left_ev_angstrom": 0.083, "structure_from_learned_potential": {"lattice_angstrom": [[9.567, 5.524, 0.0], [-9.567, 5.524, 0.0], [0.0, 0.0, 48.433]], "sites_fractional": [["Ga", 0.0024, 0.5038, 0.581], ["Ga", 0.1649, 0.8318, 0.5699], ["Ga", 0.0164, 0.0047, 0.5786], ["Ga", 0.1692, 0.3383, 0.5795], ["Ga", 0.3387, 0.6674, 0.5793], ["Ga", 0.336, 0.168, 0.5695], ["Ga", 0.4998, 0.4962, 0.5807], ["Ga", 0.6671, 0.833, 0.5803], ["Ga", 0.5019, 0.0001, 0.5819], ["Ga", 0.6737, 0.3335, 0.5815], ["Ga", 0.8334, 0.6741, 0.5798], ["Ga", 0.8389, 0.1648, 0.5834], ["N", 0.1699, 0.6668, 0.5657], ["N", 0.3353, 0.9992, 0.5653], ["N", 0.1725, 0.1749, 0.5639], ["N", 0.3362, 0.5006, 0.5659], ["N", 0.5021, 0.8373, 0.5665], ["N", 0.5072, 0.333, 0.5662], ["N", 0.6633, 0.6643, 0.5663], ["N", 0.8418, 0.9999, 0.5679], ["N", 0.6705, 0.1648, 0.568], ["N", 0.8356, 0.5045, 0.5674], ["N", 0.0006, 0.834, 0.5639], ["N", 0.9995, 0.3349, 0.5675], ["Ga", 0.1669, 0.6632, 0.5247], ["Ga", 0.336, 0.9996, 0.5235], ["Ga", 0.1647, 0.1679, 0.5239], ["Ga", 0.334, 0.4998, 0.5258], ["Ga", 0.5007, 0.834, 0.5262], ["Ga", 0.5047, 0.3373, 0.5249], ["Ga", 0.6659, 0.6668, 0.5261], ["Ga", 0.8335, 0.0003, 0.5268], ["Ga", 0.668, 0.1666, 0.527], ["Ga", 0.8339, 0.5008, 0.5266], ["Ga", 0.9971, 0.833, 0.5239], ["Ga", 0.9988, 0.3327, 0.5266], ["N", 0.0, 0.5, 0.5125], ["N", 0.1667, 0.8333, 0.5125], ["N", 0.0, 0.0, 0.5125], ["N", 0.1667, 0.3333, 0.5125], ["N", 0.3333, 0.6667, 0.5125], ["N", 0.3333, 0.1667, 0.5125], ["N", 0.5, 0.5, 0.5125], ["N", 0.6667, 0.8333, 0.5125], ["N", 0.5, 0.0, 0.5125], ["N", 0.6667, 0.3333, 0.5125], ["N", 0.8333, 0.6667, 0.5125], ["N", 0.8333, 0.1667, 0.5125], ["Ga", 0.0, 0.5, 0.4721], ["Ga", 0.1667, 0.8333, 0.4721], ["Ga", 0.0, 0.0, 0.4721], ["Ga", 0.1667, 0.3333, 0.4721], ["Ga", 0.3333, 0.6667, 0.4721], ["Ga", 0.3333, 0.1667, 0.4721], ["Ga", 0.5, 0.5, 0.4721], ["Ga", 0.6667, 0.8333, 0.4721], ["Ga", 0.5, 0.0, 0.4721], ["Ga", 0.6667, 0.3333, 0.4721], ["Ga", 0.8333, 0.6667, 0.4721], ["Ga", 0.8333, 0.1667, 0.4721], ["N", 0.1667, 0.6667, 0.4588], ["N", 0.3333, 1.0, 0.4588], ["N", 0.1667, 0.1667, 0.4588], ["N", 0.3333, 0.5, 0.4588], ["N", 0.5, 0.8333, 0.4588], ["N", 0.5, 0.3333, 0.4588], ["N", 0.6667, 0.6667, 0.4588], ["N", 0.8333, 1.0, 0.4588], ["N", 0.6667, 0.1667, 0.4588], ["N", 0.8333, 0.5, 0.4588], ["N", 0.0, 0.8333, 0.4588], ["N", 1.0, 0.3333, 0.4588], ["Ga", 0.1667, 0.6667, 0.4184], ["Ga", 0.3333, 1.0, 0.4184], ["Ga", 0.1667, 0.1667, 0.4184], ["Ga", 0.3333, 0.5, 0.4184], ["Ga", 0.5, 0.8333, 0.4184], ["Ga", 0.5, 0.3333, 0.4184], ["Ga", 0.6667, 0.6667, 0.4184], ["Ga", 0.8333, 1.0, 0.4184], ["Ga", 0.6667, 0.1667, 0.4184], ["Ga", 0.8333, 0.5, 0.4184], ["Ga", 0.0, 0.8333, 0.4184], ["Ga", 1.0, 0.3333, 0.4184], ["N", 0.0, 0.5, 0.4052], ["N", 0.1667, 0.8333, 0.4052], ["N", 0.0, 0.0, 0.4052], ["N", 0.1667, 0.3333, 0.4052], ["N", 0.3333, 0.6667, 0.4052], ["N", 0.3333, 0.1667, 0.4052], ["N", 0.5, 0.5, 0.4052], ["N", 0.6667, 0.8333, 0.4052], ["N", 0.5, 0.0, 0.4052], ["N", 0.6667, 0.3333, 0.4052], ["N", 0.8333, 0.6667, 0.4052], ["N", 0.8333, 0.1667, 0.4052], ["Ga", 0.0, 0.5, 0.3648], ["Ga", 0.1667, 0.8333, 0.3648], ["Ga", 0.0, 0.0, 0.3648], ["Ga", 0.1667, 0.3333, 0.3648], ["Ga", 0.3333, 0.6667, 0.3648], ["Ga", 0.3333, 0.1667, 0.3648], ["Ga", 0.5, 0.5, 0.3648], ["Ga", 0.6667, 0.8333, 0.3648], ["Ga", 0.5, 0.0, 0.3648], ["Ga", 0.6667, 0.3333, 0.3648], ["Ga", 0.8333, 0.6667, 0.3648], ["Ga", 0.8333, 0.1667, 0.3648], ["N", 0.1667, 0.6667, 0.3516], ["N", 0.3333, 1.0, 0.3516], ["N", 0.1667, 0.1667, 0.3516], ["N", 0.3333, 0.5, 0.3516], ["N", 0.5, 0.8333, 0.3516], ["N", 0.5, 0.3333, 0.3516], ["N", 0.6667, 0.6667, 0.3516], ["N", 0.8333, 1.0, 0.3516], ["N", 0.6667, 0.1667, 0.3516], ["N", 0.8333, 0.5, 0.3516], ["N", 0.0, 0.8333, 0.3516], ["N", 1.0, 0.3333, 0.3516], ["H", 0.3333, 1.0, 0.3305], ["H", 0.1667, 0.1667, 0.3305], ["H", 0.3333, 0.5, 0.3305], ["H", 0.5, 0.8333, 0.3305], ["H", 0.6667, 0.6667, 0.3305], ["H", 0.6667, 0.1667, 0.3305], ["H", 0.8333, 0.5, 0.3305], ["H", 0.0, 0.8333, 0.3305], ["H", 1.0, 0.3333, 0.3305], ["Ga", 0.9909, 0.4925, 0.9987], ["Ga", 0.1651, 0.8322, 0.9979], ["Ga", 0.0001, 0.9951, 0.0072], ["Ga", 0.1606, 0.3244, 0.9979], ["Ga", 0.3299, 0.6633, 0.0087], ["Ga", 0.3355, 0.1624, 0.999], ["Ga", 0.4948, 0.5059, 0.9992], ["Ga", 0.6638, 0.8273, 0.0133], ["Ga", 0.4976, 0.9935, 0.9971], ["Ga", 0.6611, 0.3345, 0.9968], ["Ga", 0.8261, 0.6683, 0.9994], ["Ga", 0.8284, 0.1602, 0.9973], ["N", 0.1613, 0.6629, 0.0126], ["N", 0.3328, 0.9944, 0.0127], ["N", 0.1666, 0.1632, 0.013], ["N", 0.3235, 0.4927, 0.0141], ["N", 0.4974, 0.8305, 0.0156], ["N", 0.4962, 0.3368, 0.0122], ["N", 0.6611, 0.6598, 0.0161], ["N", 0.8326, 0.9971, 0.0143], ["N", 0.6629, 0.1641, 0.0111], ["N", 0.8292, 0.5009, 0.0121], ["N", 0.9986, 0.8285, 0.014], ["N", 0.9947, 0.326, 0.012], ["Ga", 0.1628, 0.666, 0.054], ["Ga", 0.3334, 0.9995, 0.0529], ["Ga", 0.1696, 0.1688, 0.0541], ["Ga", 0.3325, 0.4966, 0.0546], ["Ga", 0.4976, 0.8352, 0.0564], ["Ga", 0.5005, 0.3334, 0.0527], ["Ga", 0.6663, 0.6612, 0.0558], ["Ga", 0.8361, 0.0042, 0.0559], ["Ga", 0.6661, 0.1672, 0.0521], ["Ga", 0.8321, 0.4989, 0.0527], ["Ga", 0.0001, 0.8308, 0.0544], ["Ga", 0.9997, 0.3329, 0.0526], ["N", 0.0, 0.5, 0.0668], ["N", 0.1667, 0.8333, 0.0668], ["N", 0.0, 0.0, 0.0668], ["N", 0.1667, 0.3333, 0.0668], ["N", 0.3333, 0.6667, 0.0668], ["N", 0.3333, 0.1667, 0.0668], ["N", 0.5, 0.5, 0.0668], ["N", 0.6667, 0.8333, 0.0668], ["N", 0.5, 0.0, 0.0668], ["N", 0.6667, 0.3333, 0.0668], ["N", 0.8333, 0.6667, 0.0668], ["N", 0.8333, 0.1667, 0.0668], ["Ga", 0.0, 0.5, 0.1072], ["Ga", 0.1667, 0.8333, 0.1072], ["Ga", 0.0, 0.0, 0.1072], ["Ga", 0.1667, 0.3333, 0.1072], ["Ga", 0.3333, 0.6667, 0.1072], ["Ga", 0.3333, 0.1667, 0.1072], ["Ga", 0.5, 0.5, 0.1072], ["Ga", 0.6667, 0.8333, 0.1072], ["Ga", 0.5, 0.0, 0.1072], ["Ga", 0.6667, 0.3333, 0.1072], ["Ga", 0.8333, 0.6667, 0.1072], ["Ga", 0.8333, 0.1667, 0.1072], ["N", 0.1667, 0.6667, 0.1205], ["N", 0.3333, 1.0, 0.1205], ["N", 0.1667, 0.1667, 0.1205], ["N", 0.3333, 0.5, 0.1205], ["N", 0.5, 0.8333, 0.1205], ["N", 0.5, 0.3333, 0.1205], ["N", 0.6667, 0.6667, 0.1205], ["N", 0.8333, 1.0, 0.1205], ["N", 0.6667, 0.1667, 0.1205], ["N", 0.8333, 0.5, 0.1205], ["N", 0.0, 0.8333, 0.1205], ["N", 1.0, 0.3333, 0.1205], ["Ga", 0.1667, 0.6667, 0.1609], ["Ga", 0.3333, 1.0, 0.1609], ["Ga", 0.1667, 0.1667, 0.1609], ["Ga", 0.3333, 0.5, 0.1609], ["Ga", 0.5, 0.8333, 0.1609], ["Ga", 0.5, 0.3333, 0.1609], ["Ga", 0.6667, 0.6667, 0.1609], ["Ga", 0.8333, 1.0, 0.1609], ["Ga", 0.6667, 0.1667, 0.1609], ["Ga", 0.8333, 0.5, 0.1609], ["Ga", 0.0, 0.8333, 0.1609], ["Ga", 1.0, 0.3333, 0.1609], ["N", 0.0, 0.5, 0.1741], ["N", 0.1667, 0.8333, 0.1741], ["N", 0.0, 0.0, 0.1741], ["N", 0.1667, 0.3333, 0.1741], ["N", 0.3333, 0.6667, 0.1741], ["N", 0.3333, 0.1667, 0.1741], ["N", 0.5, 0.5, 0.1741], ["N", 0.6667, 0.8333, 0.1741], ["N", 0.5, 0.0, 0.1741], ["N", 0.6667, 0.3333, 0.1741], ["N", 0.8333, 0.6667, 0.1741], ["N", 0.8333, 0.1667, 0.1741], ["Ga", 0.0, 0.5, 0.2145], ["Ga", 0.1667, 0.8333, 0.2145], ["Ga", 0.0, 0.0, 0.2145], ["Ga", 0.1667, 0.3333, 0.2145], ["Ga", 0.3333, 0.6667, 0.2145], ["Ga", 0.3333, 0.1667, 0.2145], ["Ga", 0.5, 0.5, 0.2145], ["Ga", 0.6667, 0.8333, 0.2145], ["Ga", 0.5, 0.0, 0.2145], ["Ga", 0.6667, 0.3333, 0.2145], ["Ga", 0.8333, 0.6667, 0.2145], ["Ga", 0.8333, 0.1667, 0.2145], ["N", 0.1667, 0.6667, 0.2277], ["N", 0.3333, 1.0, 0.2277], ["N", 0.1667, 0.1667, 0.2277], ["N", 0.3333, 0.5, 0.2277], ["N", 0.5, 0.8333, 0.2277], ["N", 0.5, 0.3333, 0.2277], ["N", 0.6667, 0.6667, 0.2277], ["N", 0.8333, 1.0, 0.2277], ["N", 0.6667, 0.1667, 0.2277], ["N", 0.8333, 0.5, 0.2277], ["N", 0.0, 0.8333, 0.2277], ["N", 1.0, 0.3333, 0.2277], ["H", 0.3333, 1.0, 0.2488], ["H", 0.1667, 0.1667, 0.2488], ["H", 0.3333, 0.5, 0.2488], ["H", 0.5, 0.8333, 0.2488], ["H", 0.6667, 0.6667, 0.2488], ["H", 0.6667, 0.1667, 0.2488], ["H", 0.8333, 0.5, 0.2488], ["H", 0.0, 0.8333, 0.2488], ["H", 1.0, 0.3333, 0.2488], ["O", 0.1693, 0.3243, 0.6172], ["La", 0.1415, 0.4421, 0.8652], ["O", 0.088, 0.1006, 0.6685], ["La", 0.2817, 0.2198, 0.6379], ["O", 0.8032, 0.4497, 0.9054], ["La", 0.6593, 0.1603, 0.6478], ["O", 0.7166, 0.6299, 0.6742], ["O", 0.2486, 0.5632, 0.7368], ["O", 0.4895, 0.9332, 0.962], ["O", 0.727, 0.6569, 0.8444], ["O", 0.0251, 0.5357, 0.6186], ["O", 0.5612, 0.6531, 0.7155], ["La", 0.5366, 0.6684, 0.8194], ["O", 0.9969, 0.9294, 0.8445], ["O", 0.3308, 0.6602, 0.6168], ["O", 0.2514, 0.2019, 0.8012], ["La", 0.7859, 0.9762, 0.7472], ["La", 0.499, 0.6434, 0.6441], ["O", 0.5699, 0.096, 0.9072], ["O", 0.6051, 0.0239, 0.7351], ["O", 0.8416, 0.1484, 0.6216], ["La", 0.0976, 0.2944, 0.7833], ["O", 0.9879, 0.487, 0.9609], ["O", 0.3483, 0.1558, 0.962], ["O", 0.4266, 0.1138, 0.7704], ["La", 0.1837, 0.9933, 0.7782], ["O", 0.597, 0.5462, 0.898], ["O", 0.9786, 0.2115, 0.7359], ["La", 0.6851, 0.855, 0.9481], ["O", 0.3028, 0.6477, 0.6699], ["O", 0.1008, 0.2096, 0.8679], ["O", 0.6561, 0.8289, 0.618], ["O", 0.6893, 0.3354, 0.6194], ["La", 0.0937, 0.8199, 0.7075], ["La", 0.4039, 0.7681, 0.7107], ["La", 0.9636, 0.7079, 0.8296], ["O", 0.6578, 0.3488, 0.9594], ["O", 0.32, 0.4643, 0.9089], ["La", 0.1628, 0.219, 0.7091], ["O", 0.1892, 0.0405, 0.729], ["Al", 0.4704, 0.5973, 0.893], ["La", 0.2647, 0.8056, 0.6426], ["O", 0.5763, 0.7923, 0.7723], ["O", 0.0288, 0.3555, 0.9101], ["O", 0.9717, 0.3065, 0.8254], ["O", 0.884, 0.9338, 0.9247], ["La", 0.205, 0.5317, 0.9398], ["O", 0.2758, 0.1581, 0.908], ["La", 0.7958, 0.6133, 0.7548], ["La", 0.812, 0.8107, 0.8834], ["La", 0.8454, 0.5568, 0.6446], ["O", 0.4855, 0.5581, 0.9637], ["O", 0.3264, 0.3777, 0.6724], ["La", 0.5401, 0.4198, 0.6958], ["O", 0.8093, 0.7166, 0.9644], ["O", 0.4083, 0.6179, 0.8609], ["O", 0.6815, 0.1924, 0.8017], ["Al", 0.1477, 0.7508, 0.8824], ["O", 0.9827, 0.6062, 0.7319], ["O", 0.5963, 0.5268, 0.7857], ["O", 0.7135, 0.8853, 0.6789], ["O", 0.4801, 0.4623, 0.618], ["La", 0.1589, 0.6513, 0.7713], ["O", 0.1754, 0.318, 0.9605], ["O", 0.5576, 0.7694, 0.9077], ["O", 0.9513, 0.4095, 0.7761], ["O", 0.4675, 0.0045, 0.6192], ["La", 0.4456, 0.1001, 0.7228], ["O", 0.3377, 0.9129, 0.6859], ["La", 0.532, 0.9253, 0.8745], ["O", 0.185, 0.6908, 0.913], ["O", 0.279, 0.8397, 0.7406], ["La", 0.5221, 0.2985, 0.8002], ["La", 0.3416, 0.9828, 0.931], ["O", 0.8922, 0.3633, 0.6746], ["La", 0.6808, 0.4362, 0.8671], ["O", 0.2901, 0.5269, 0.7957], ["Al", 0.7211, 0.7554, 0.6976], ["La", 0.939, 0.6495, 0.9351], ["La", 0.2459, 0.1088, 0.8603], ["La", 0.8829, 0.9553, 0.64], ["O", 0.0527, 0.7283, 0.6644], ["O", 0.477, 0.2653, 0.847], ["O", 0.1019, 0.6323, 0.8548], ["La", 0.1034, 0.4316, 0.6492], ["O", 0.7712, 0.9976, 0.8756], ["O", 0.3795, 0.3373, 0.7317], ["O", 0.1471, 0.8201, 0.9609], ["O", 0.5225, 0.2212, 0.6774], ["La", 0.7757, 0.2629, 0.9298], ["Al", 0.8484, 0.3408, 0.8069], ["La", 0.5094, 0.9631, 0.788], ["O", 0.0887, 0.022, 0.6136], ["O", 0.8514, 0.7205, 0.6163], ["La", 0.8886, 0.0659, 0.8354], ["O", 0.9901, 0.7539, 0.8898], ["O", 0.6854, 0.3914, 0.7314], ["La", 0.4533, 0.367, 0.9362], ["O", 0.8067, 0.4577, 0.8237], ["O", 0.2921, 0.9211, 0.8783], ["O", 0.8529, 0.81, 0.7236], ["O", 0.9218, 0.0556, 0.7862], ["La", 0.4293, 0.5418, 0.7559], ["O", 0.9844, 0.7434, 0.7825], ["La", 0.0683, 0.1697, 0.9187], ["O", 0.8191, 0.1094, 0.9611], ["O", 0.5942, 0.8967, 0.829], ["O", 0.2693, 0.8614, 0.801], ["La", 0.8827, 0.3679, 0.7241]]}, "structure_after_r2scan": {"lattice_angstrom": [[9.567, 5.524, 0.0], [-9.567, 5.524, 0.0], [0.0, 0.0, 48.433]], "sites_fractional": [["Ga", 0.0032, 0.5055, 0.5809], ["Ga", 0.1651, 0.833, 0.571], ["Ga", 0.0194, 0.0056, 0.5789], ["Ga", 0.1699, 0.3385, 0.5799], ["Ga", 0.3394, 0.6684, 0.5795], ["Ga", 0.3332, 0.1664, 0.5714], ["Ga", 0.5006, 0.4977, 0.5809], ["Ga", 0.6694, 0.8338, 0.5815], ["Ga", 0.5049, 0.0029, 0.5818], ["Ga", 0.6754, 0.3358, 0.5812], ["Ga", 0.8349, 0.6751, 0.5795], ["Ga", 0.8398, 0.1654, 0.5835], ["N", 0.1713, 0.6687, 0.5655], ["N", 0.3363, 0.9998, 0.5653], ["N", 0.1727, 0.1764, 0.5636], ["N", 0.3369, 0.5015, 0.5658], ["N", 0.5049, 0.8388, 0.5667], ["N", 0.5057, 0.3321, 0.5665], ["N", 0.6642, 0.6656, 0.5663], ["N", 0.8436, 0.0004, 0.5681], ["N", 0.6725, 0.1668, 0.5676], ["N", 0.8372, 0.5063, 0.5668], ["N", 0.0021, 0.8355, 0.5635], ["N", 0.0005, 0.3362, 0.5675], ["Ga", 0.167, 0.664, 0.5251], ["Ga", 0.336, 0.9999, 0.5242], ["Ga", 0.1653, 0.1683, 0.5242], ["Ga", 0.3338, 0.4998, 0.5262], ["Ga", 0.5013, 0.8343, 0.5267], ["Ga", 0.5038, 0.3364, 0.5256], ["Ga", 0.6658, 0.667, 0.5264], ["Ga", 0.8339, 0.0002, 0.5273], ["Ga", 0.6684, 0.1668, 0.5272], ["Ga", 0.8341, 0.5011, 0.5266], ["Ga", 0.9977, 0.8332, 0.5241], ["Ga", 0.999, 0.3329, 0.527], ["N", 0.0, 0.5, 0.5125], ["N", 0.1667, 0.8333, 0.5125], ["N", 0.0, 0.0, 0.5125], ["N", 0.1667, 0.3333, 0.5125], ["N", 0.3333, 0.6667, 0.5125], ["N", 0.3333, 0.1667, 0.5125], ["N", 0.5, 0.5, 0.5125], ["N", 0.6667, 0.8333, 0.5125], ["N", 0.5, 0.0, 0.5125], ["N", 0.6667, 0.3333, 0.5125], ["N", 0.8333, 0.6667, 0.5125], ["N", 0.8333, 0.1667, 0.5125], ["Ga", 0.0, 0.5, 0.4721], ["Ga", 0.1667, 0.8333, 0.4721], ["Ga", 0.0, 0.0, 0.4721], ["Ga", 0.1667, 0.3333, 0.4721], ["Ga", 0.3333, 0.6667, 0.4721], ["Ga", 0.3333, 0.1667, 0.4721], ["Ga", 0.5, 0.5, 0.4721], ["Ga", 0.6667, 0.8333, 0.4721], ["Ga", 0.5, 0.0, 0.4721], ["Ga", 0.6667, 0.3333, 0.4721], ["Ga", 0.8333, 0.6667, 0.4721], ["Ga", 0.8333, 0.1667, 0.4721], ["N", 0.1667, 0.6667, 0.4588], ["N", 0.3333, 1.0, 0.4588], ["N", 0.1667, 0.1667, 0.4588], ["N", 0.3333, 0.5, 0.4588], ["N", 0.5, 0.8333, 0.4588], ["N", 0.5, 0.3333, 0.4588], ["N", 0.6667, 0.6667, 0.4588], ["N", 0.8333, 1.0, 0.4588], ["N", 0.6667, 0.1667, 0.4588], ["N", 0.8333, 0.5, 0.4588], ["N", 0.0, 0.8333, 0.4588], ["N", 1.0, 0.3333, 0.4588], ["Ga", 0.1667, 0.6667, 0.4184], ["Ga", 0.3333, 1.0, 0.4184], ["Ga", 0.1667, 0.1667, 0.4184], ["Ga", 0.3333, 0.5, 0.4184], ["Ga", 0.5, 0.8333, 0.4184], ["Ga", 0.5, 0.3333, 0.4184], ["Ga", 0.6667, 0.6667, 0.4184], ["Ga", 0.8333, 1.0, 0.4184], ["Ga", 0.6667, 0.1667, 0.4184], ["Ga", 0.8333, 0.5, 0.4184], ["Ga", 0.0, 0.8333, 0.4184], ["Ga", 1.0, 0.3333, 0.4184], ["N", 0.0, 0.5, 0.4052], ["N", 0.1667, 0.8333, 0.4052], ["N", 0.0, 0.0, 0.4052], ["N", 0.1667, 0.3333, 0.4052], ["N", 0.3333, 0.6667, 0.4052], ["N", 0.3333, 0.1667, 0.4052], ["N", 0.5, 0.5, 0.4052], ["N", 0.6667, 0.8333, 0.4052], ["N", 0.5, 0.0, 0.4052], ["N", 0.6667, 0.3333, 0.4052], ["N", 0.8333, 0.6667, 0.4052], ["N", 0.8333, 0.1667, 0.4052], ["Ga", 0.0, 0.5, 0.3648], ["Ga", 0.1667, 0.8333, 0.3648], ["Ga", 0.0, 0.0, 0.3648], ["Ga", 0.1667, 0.3333, 0.3648], ["Ga", 0.3333, 0.6667, 0.3648], ["Ga", 0.3333, 0.1667, 0.3648], ["Ga", 0.5, 0.5, 0.3648], ["Ga", 0.6667, 0.8333, 0.3648], ["Ga", 0.5, 0.0, 0.3648], ["Ga", 0.6667, 0.3333, 0.3648], ["Ga", 0.8333, 0.6667, 0.3648], ["Ga", 0.8333, 0.1667, 0.3648], ["N", 0.1667, 0.6667, 0.3516], ["N", 0.3333, 1.0, 0.3516], ["N", 0.1667, 0.1667, 0.3516], ["N", 0.3333, 0.5, 0.3516], ["N", 0.5, 0.8333, 0.3516], ["N", 0.5, 0.3333, 0.3516], ["N", 0.6667, 0.6667, 0.3516], ["N", 0.8333, 1.0, 0.3516], ["N", 0.6667, 0.1667, 0.3516], ["N", 0.8333, 0.5, 0.3516], ["N", 0.0, 0.8333, 0.3516], ["N", 1.0, 0.3333, 0.3516], ["H", 0.3333, 1.0, 0.3305], ["H", 0.1667, 0.1667, 0.3305], ["H", 0.3333, 0.5, 0.3305], ["H", 0.5, 0.8333, 0.3305], ["H", 0.6667, 0.6667, 0.3305], ["H", 0.6667, 0.1667, 0.3305], ["H", 0.8333, 0.5, 0.3305], ["H", 0.0, 0.8333, 0.3305], ["H", 1.0, 0.3333, 0.3305], ["Ga", 0.9898, 0.4961, 0.9981], ["Ga", 0.1653, 0.8354, 0.9976], ["Ga", 0.9988, 0.994, 0.0054], ["Ga", 0.1605, 0.3266, 0.9968], ["Ga", 0.3326, 0.6654, 0.0069], ["Ga", 0.3352, 0.165, 0.9984], ["Ga", 0.4941, 0.5077, 0.999], ["Ga", 0.6645, 0.8274, 0.0115], ["Ga", 0.4963, 0.9951, 0.9966], ["Ga", 0.6595, 0.3369, 0.9964], ["Ga", 0.8256, 0.6693, 0.9996], ["Ga", 0.8278, 0.1627, 0.9966], ["N", 0.1634, 0.6654, 0.0121], ["N", 0.3331, 0.9973, 0.0127], ["N", 0.1645, 0.1638, 0.0124], ["N", 0.3225, 0.4937, 0.014], ["N", 0.4992, 0.8327, 0.0152], ["N", 0.4954, 0.3388, 0.0124], ["N", 0.6603, 0.6603, 0.0163], ["N", 0.8324, 0.9986, 0.0138], ["N", 0.6623, 0.1659, 0.0109], ["N", 0.8282, 0.5021, 0.0124], ["N", 0.9984, 0.8294, 0.0143], ["N", 0.9944, 0.329, 0.0115], ["Ga", 0.1635, 0.6664, 0.0533], ["Ga", 0.3334, 0.9999, 0.0525], ["Ga", 0.169, 0.1685, 0.0533], ["Ga", 0.332, 0.497, 0.054], ["Ga", 0.498, 0.8352, 0.0556], ["Ga", 0.5003, 0.3339, 0.0524], ["Ga", 0.6661, 0.662, 0.0555], ["Ga", 0.8359, 0.0039, 0.055], ["Ga", 0.6657, 0.1674, 0.0516], ["Ga", 0.8318, 0.4992, 0.0525], ["Ga", 0.0002, 0.8314, 0.0541], ["Ga", 0.9997, 0.3332, 0.052], ["N", 0.0, 0.5, 0.0668], ["N", 0.1667, 0.8333, 0.0668], ["N", 0.0, 0.0, 0.0668], ["N", 0.1667, 0.3333, 0.0668], ["N", 0.3333, 0.6667, 0.0668], ["N", 0.3333, 0.1667, 0.0668], ["N", 0.5, 0.5, 0.0668], ["N", 0.6667, 0.8333, 0.0668], ["N", 0.5, 0.0, 0.0668], ["N", 0.6667, 0.3333, 0.0668], ["N", 0.8333, 0.6667, 0.0668], ["N", 0.8333, 0.1667, 0.0668], ["Ga", 0.0, 0.5, 0.1072], ["Ga", 0.1667, 0.8333, 0.1072], ["Ga", 0.0, 0.0, 0.1072], ["Ga", 0.1667, 0.3333, 0.1072], ["Ga", 0.3333, 0.6667, 0.1072], ["Ga", 0.3333, 0.1667, 0.1072], ["Ga", 0.5, 0.5, 0.1072], ["Ga", 0.6667, 0.8333, 0.1072], ["Ga", 0.5, 0.0, 0.1072], ["Ga", 0.6667, 0.3333, 0.1072], ["Ga", 0.8333, 0.6667, 0.1072], ["Ga", 0.8333, 0.1667, 0.1072], ["N", 0.1667, 0.6667, 0.1205], ["N", 0.3333, 1.0, 0.1205], ["N", 0.1667, 0.1667, 0.1205], ["N", 0.3333, 0.5, 0.1205], ["N", 0.5, 0.8333, 0.1205], ["N", 0.5, 0.3333, 0.1205], ["N", 0.6667, 0.6667, 0.1205], ["N", 0.8333, 1.0, 0.1205], ["N", 0.6667, 0.1667, 0.1205], ["N", 0.8333, 0.5, 0.1205], ["N", 0.0, 0.8333, 0.1205], ["N", 1.0, 0.3333, 0.1205], ["Ga", 0.1667, 0.6667, 0.1609], ["Ga", 0.3333, 1.0, 0.1609], ["Ga", 0.1667, 0.1667, 0.1609], ["Ga", 0.3333, 0.5, 0.1609], ["Ga", 0.5, 0.8333, 0.1609], ["Ga", 0.5, 0.3333, 0.1609], ["Ga", 0.6667, 0.6667, 0.1609], ["Ga", 0.8333, 1.0, 0.1609], ["Ga", 0.6667, 0.1667, 0.1609], ["Ga", 0.8333, 0.5, 0.1609], ["Ga", 0.0, 0.8333, 0.1609], ["Ga", 1.0, 0.3333, 0.1609], ["N", 0.0, 0.5, 0.1741], ["N", 0.1667, 0.8333, 0.1741], ["N", 0.0, 0.0, 0.1741], ["N", 0.1667, 0.3333, 0.1741], ["N", 0.3333, 0.6667, 0.1741], ["N", 0.3333, 0.1667, 0.1741], ["N", 0.5, 0.5, 0.1741], ["N", 0.6667, 0.8333, 0.1741], ["N", 0.5, 0.0, 0.1741], ["N", 0.6667, 0.3333, 0.1741], ["N", 0.8333, 0.6667, 0.1741], ["N", 0.8333, 0.1667, 0.1741], ["Ga", 0.0, 0.5, 0.2145], ["Ga", 0.1667, 0.8333, 0.2145], ["Ga", 0.0, 0.0, 0.2145], ["Ga", 0.1667, 0.3333, 0.2145], ["Ga", 0.3333, 0.6667, 0.2145], ["Ga", 0.3333, 0.1667, 0.2145], ["Ga", 0.5, 0.5, 0.2145], ["Ga", 0.6667, 0.8333, 0.2145], ["Ga", 0.5, 0.0, 0.2145], ["Ga", 0.6667, 0.3333, 0.2145], ["Ga", 0.8333, 0.6667, 0.2145], ["Ga", 0.8333, 0.1667, 0.2145], ["N", 0.1667, 0.6667, 0.2277], ["N", 0.3333, 1.0, 0.2277], ["N", 0.1667, 0.1667, 0.2277], ["N", 0.3333, 0.5, 0.2277], ["N", 0.5, 0.8333, 0.2277], ["N", 0.5, 0.3333, 0.2277], ["N", 0.6667, 0.6667, 0.2277], ["N", 0.8333, 1.0, 0.2277], ["N", 0.6667, 0.1667, 0.2277], ["N", 0.8333, 0.5, 0.2277], ["N", 0.0, 0.8333, 0.2277], ["N", 1.0, 0.3333, 0.2277], ["H", 0.3333, 1.0, 0.2488], ["H", 0.1667, 0.1667, 0.2488], ["H", 0.3333, 0.5, 0.2488], ["H", 0.5, 0.8333, 0.2488], ["H", 0.6667, 0.6667, 0.2488], ["H", 0.6667, 0.1667, 0.2488], ["H", 0.8333, 0.5, 0.2488], ["H", 0.0, 0.8333, 0.2488], ["H", 1.0, 0.3333, 0.2488], ["O", 0.1688, 0.3237, 0.6173], ["La", 0.1483, 0.4593, 0.8636], ["O", 0.1041, 0.0995, 0.6688], ["La", 0.2971, 0.2262, 0.6396], ["O", 0.8021, 0.4655, 0.9061], ["La", 0.6691, 0.1763, 0.648], ["O", 0.7288, 0.6559, 0.6722], ["O", 0.2522, 0.5801, 0.7359], ["O", 0.4788, 0.929, 0.9618], ["O", 0.7256, 0.6713, 0.8437], ["O", 0.0285, 0.5425, 0.618], ["O", 0.5553, 0.6739, 0.709], ["La", 0.5396, 0.6839, 0.8178], ["O", 0.9953, 0.948, 0.8433], ["O", 0.3315, 0.6626, 0.6168], ["O", 0.2559, 0.2138, 0.8019], ["La", 0.7931, 0.994, 0.7449], ["La", 0.4966, 0.6453, 0.6452], ["O", 0.5677, 0.1115, 0.9077], ["O", 0.6132, 0.0465, 0.7334], ["O", 0.8384, 0.1462, 0.6212], ["La", 0.1047, 0.3104, 0.7825], ["O", 0.9823, 0.4995, 0.9606], ["O", 0.3507, 0.1649, 0.9617], ["O", 0.4366, 0.135, 0.7697], ["La", 0.1934, 0.0059, 0.778], ["O", 0.5934, 0.5566, 0.898], ["O", 0.989, 0.2317, 0.7349], ["La", 0.6837, 0.8606, 0.9465], ["O", 0.3065, 0.6649, 0.6696], ["O", 0.1047, 0.2282, 0.8672], ["O", 0.6606, 0.8287, 0.619], ["O", 0.7002, 0.3467, 0.6185], ["La", 0.0975, 0.8392, 0.7072], ["La", 0.4052, 0.7878, 0.7108], ["La", 0.9671, 0.7253, 0.8298], ["O", 0.6545, 0.355, 0.9595], ["O", 0.3208, 0.4849, 0.9082], ["La", 0.1697, 0.2334, 0.7081], ["O", 0.1919, 0.0584, 0.7295], ["Al", 0.4718, 0.6121, 0.8916], ["La", 0.2724, 0.8224, 0.6429], ["O", 0.5761, 0.81, 0.7695], ["O", 0.0282, 0.3713, 0.9097], ["O", 0.9791, 0.3291, 0.8239], ["O", 0.8836, 0.931, 0.9243], ["La", 0.1967, 0.5408, 0.9388], ["O", 0.2703, 0.1726, 0.9079], ["La", 0.8083, 0.6154, 0.7566], ["La", 0.8142, 0.8332, 0.8807], ["La", 0.8556, 0.5683, 0.6451], ["O", 0.4844, 0.5687, 0.9643], ["O", 0.3252, 0.3937, 0.6707], ["La", 0.5511, 0.4403, 0.6946], ["O", 0.8098, 0.7282, 0.9657], ["O", 0.4092, 0.6254, 0.8591], ["O", 0.688, 0.2116, 0.8028], ["Al", 0.1501, 0.7664, 0.8818], ["O", 0.9907, 0.6222, 0.7299], ["O", 0.5984, 0.5433, 0.7843], ["O", 0.7637, 0.9287, 0.6821], ["O", 0.483, 0.4681, 0.618], ["La", 0.1694, 0.668, 0.7713], ["O", 0.1756, 0.3255, 0.9595], ["O", 0.5636, 0.787, 0.9049], ["O", 0.9496, 0.4305, 0.7748], ["O", 0.4755, 0.0161, 0.6187], ["La", 0.4556, 0.1254, 0.7225], ["O", 0.3484, 0.935, 0.6849], ["La", 0.5424, 0.9512, 0.8739], ["O", 0.1834, 0.7117, 0.9135], ["O", 0.2826, 0.8619, 0.7406], ["La", 0.5212, 0.3155, 0.8005], ["La", 0.3379, 0.9935, 0.93], ["O", 0.8932, 0.3727, 0.6723], ["La", 0.6848, 0.4562, 0.8669], ["O", 0.2989, 0.5413, 0.7936], ["Al", 0.7306, 0.7725, 0.6974], ["La", 0.9377, 0.6704, 0.9337], ["La", 0.2468, 0.127, 0.8592], ["La", 0.8945, 0.9589, 0.6411], ["O", 0.0592, 0.7495, 0.6634], ["O", 0.4806, 0.2843, 0.8477], ["O", 0.1084, 0.6488, 0.8544], ["La", 0.1163, 0.4445, 0.6486], ["O", 0.7845, 0.0365, 0.8781], ["O", 0.3894, 0.3555, 0.7297], ["O", 0.143, 0.8358, 0.961], ["O", 0.5097, 0.2437, 0.672], ["La", 0.7758, 0.2773, 0.9291], ["Al", 0.8538, 0.3621, 0.8061], ["La", 0.5226, 0.9859, 0.787], ["O", 0.1069, 0.0252, 0.6123], ["O", 0.8605, 0.727, 0.6152], ["La", 0.8836, 0.0849, 0.834], ["O", 0.9891, 0.7665, 0.8873], ["O", 0.6896, 0.3978, 0.7279], ["La", 0.4442, 0.3759, 0.9348], ["O", 0.8101, 0.4795, 0.822], ["O", 0.2931, 0.9371, 0.8779], ["O", 0.8433, 0.8036, 0.726], ["O", 0.9197, 0.0759, 0.7851], ["La", 0.4399, 0.5645, 0.7532], ["O", 0.998, 0.7597, 0.7828], ["La", 0.0584, 0.1778, 0.9164], ["O", 0.8163, 0.115, 0.9604], ["O", 0.6167, 0.9177, 0.8293], ["O", 0.288, 0.88, 0.8006], ["La", 0.894, 0.3838, 0.7227]]}, "definitions": "The barrier for holes is the channel's valence edge less the insulator's, and that for electrons is the insulator's conduction edge less the channel's. By our own rule, the glass's valence edge passes over one filled level for every 20 anions, which in oxides usually puts it 0.2 to 0.7 eV under the highest, and with nitrogen can put it further. Its conduction edge passes over up to as many empty levels that are spread over fewer than ten atoms.", "run_times": ["r²SCAN and HSE06 on the channel's crystal (4 atoms): 11 s on 16 vCPUs (Intel Xeon).", "melt, quench and vibrations of the glass with PET-MAD, 6 runs (95 atoms): 807 to 944 s each on 4 vCPUs (Intel Xeon).", "r²SCAN relaxation of the glass in the DFT code, 6 runs (95 atoms): 131 to 1,472 s each on 16 vCPUs (AMD EPYC, Intel Xeon).", "levels of the glass in the DFT code, once with HSE06 and twice with dielectric-dependent PBE0, 6 runs (95 atoms): 270 to 1,296 s each on 16 vCPUs (AMD EPYC, Intel Xeon).", "melt and quench of the insulator on the channel with PET-MAD, 10 runs (277 atoms): 631 to 1,499 s each on 16 vCPUs (AMD EPYC, Intel Xeon).", "r²SCAN relaxation of the stack in the DFT code, 10 runs (367 atoms): 389 to 1,281 s each on 16 vCPUs (AMD EPYC, Intel Xeon)."]}